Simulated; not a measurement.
{"formula": "Sc2Au2Sn", "space_group": "P4/mbm", "property": "phonon-limited electrical resistivity", "method": {"name": "An attempt at harmonic phonons and their coupling to the electrons by linear response in r²SCAN, without spin–orbit coupling", "program": "dft", "known_error": "In our tests, several metals that have been made had an imaginary phonon in PBEsol, and of the 48 that didn't, three had one in r²SCAN."}, "notes": ["The remaining notes are on the crystal's structure and ground state.", "A real form can lie above another if it is made at high pressure or temperature. DFT can also misrank two forms, as r²SCAN puts rutile above anatase, and hcp Co above bcc."], "values": {"resistivity_300K_microohm_cm": null}, "structure": {"cell": {"a": 7.608, "c": 3.516}, "sites": [["Sc", "4g", 0.1671, 0.6671, 0], ["Au", "4h", 0.3701, 0.8701, 0.5], ["Sn", "2b", 0, 0, 0.5]], "relaxed_in": "r²SCAN", "starting_structure": "a calculated one from the Materials Project"}, "ground_state": {"method": "r²SCAN", "program": "dft", "energy_above_hull_meV_per_atom": 50, "magnetic_order": "none"}, "notes_on_the_results": {"notes": ["No value is given. In r²SCAN it has an imaginary harmonic phonon, of 6.9i meV at q = (0, 0, 0.5) in the reciprocal axes of the cell that is given. The crystal may distort, or be held by its atoms' own motion, or the functional may be wrong. In that phonon, Au has 61% of the atoms' mean square displacement and Sc 39%. That displacement is 61% along c and 39% in the plane of a and b. Of the mean square motion between Au and its nearest neighbours (Sc, Sn and Au), nearly all is across the bonds. Spin–orbit coupling is left out, which may matter with Au.", "The remaining notes are on the crystal's structure and ground state.", "Another structure of this formula, one from the Materials Project in space group P4_2/mnm, lies 17 meV per atom below the crystal."]}, "run_times": {"this_property": ["r²SCAN single point, 2 runs (10 atoms): 7 s (63 k-points) and 14 s (448 k-points) on 4 vCPUs.", "r²SCAN relaxation (10 atoms, 192 k-points, 2 steps): 7 s on 16 vCPUs (AMD EPYC).", "r²SCAN DFPT electron–phonon coupling with its ground state, Boltzmann resistivity and Eliashberg equations, stopped early after an imaginary phonon (10 atoms, 216 k-points, 8-point q-mesh): 3.3 min on 60 vCPUs (Intel Xeon).", "Together these used 3.3 vCPU-hours."]}}